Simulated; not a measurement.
{"formula": "CrBON", "space_group": "Pmc2_1", "property": "a calculation that gave no result", "of": {"calculation": "a fit to the energies of spin orders", "settings": {"transition": "Néel"}}, "method": {"name": "a fit to the energies of spin orders, for the crystal as relaxed in r²SCAN", "program": "The DFT code for the ground state"}, "notes": ["Those differ slightly, which adds to the error of any difference between the runs, and can by itself fail a check.", "The remaining notes are on the crystal's structure and ground state.", "r²SCAN can choose the wrong magnetic order, or give one to a crystal that really has none."], "caution": "The crystal's structure or ground state is in some doubt; see the notes after the results.", "structure": {"cell": {"a": 2.653, "b": 5.465, "c": 4.601}, "sites": [["Cr", "2a", 0, 0.1144, 0], ["B", "2b", 0.5, 0.3907, 0.4247], ["O", "2a", 0, 0.255, 0.5251], ["N", "2b", 0.5, 0.3708, 0.0893]], "relaxed_in": "r²SCAN", "starting_structure": "a calculated one from the Open Quantum Materials Database"}, "ground_state": {"method": "r²SCAN", "program": "dft", "energy_above_hull_meV_per_atom": 549, "magnetic_order": "antiferromagnetic"}, "notes_on_the_results": {"notes": ["The calculation in r²SCAN gave no ordering temperature. The couplings were to be fitted to the energies of collinear orders. 17 runs were made, in cells of up to 32 atoms, of which 8 are left out, for moments that changed their sizes or directions. The k-meshes have 64 to 270 points. That leaves too few to fix the couplings, so there are no values. Spins that turn over or change size with their order don't follow a Heisenberg model.", "The remaining notes are on the crystal's structure and ground state.", "Another structure of this formula, one from OQMD in space group Pmc2_1 too but with its atoms arranged differently, lies 227 meV per atom below the crystal.", "Without a U, the gap in r²SCAN of a compound with moments on an open d shell can be several times too narrow."]}, "run_times": {"this_calculation": ["r²SCAN single point, 12 runs (spin-polarised): from 13 s (8 atoms, 270 k-points) to 40 s (16 atoms, 140 k-points) on 4 vCPUs (AMD EPYC), summing to 5.5 min.", "r²SCAN single point, 4 runs (spin-polarised): from 8 s (16 atoms, 144 k-points) to 19 s (32 atoms, 64 k-points) on 16 vCPUs (AMD EPYC), summing to 57 s.", "r²SCAN single point (16 atoms, 128 k-points, spin-polarised): 37 s on 4 vCPUs (AMD EPYC).", "Together these used 40 vCPU-minutes."]}}